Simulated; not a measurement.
{"formula": "AsO2", "space_group": "Pnma", "property": "orbital make-up of the electronic states", "method": {"name": "r²SCAN+rVV10, with Löwdin's projections of the states", "program": "our DFT code", "known_error": "In our tests on 61 crystals, our DFT code and VASP agreed within 0.05 eV on a centre and 1 point on a share nine times in ten, but another choice of orbitals often changes a share by 10 to 60% of itself, and typically moves a centre by 0.1 eV, or by 0.3 for an early metal's d and 0.7 for a metal's p."}, "notes": ["Our DFT code projects the states on free atoms' orbitals, made orthogonal by Löwdin's method, and our own script averages over energy, so counts and shares are approximate.", "A shell's centre is the mean energy of the middle 80% of its filled states, over all its element's atoms, and its marks are the means around their 10% and 90% points. Its count includes its share of the bonds, so a formally empty shell has one too.", "What a shell has below the lowest energy that is counted, as in the 2s bands of N, O and F, is left out, so its count can be short.", "Energies are from the valence-band top, and states are counted down to −12 eV, or −17 for As 4s. A shell may have gaps between its marks, so its centre is a mean and needn't be a level. Weight in a distant band can pull a mark far out, and the centre too.", "The shares of the highest filled and the lowest empty state are means over any states that are degenerate with them. Those within 0.3 eV can differ, since a flatter band nearby can outweigh that state.", "The rest of the states lies in shells that aren't named, such as most elements' outer s, or in no orbital, as between the atoms.", "The remaining notes are on the crystal's structure and ground state.", "The gap in r²SCAN+rVV10 is typically 20 to 30% too narrow, by our tests."], "caution": "The crystal's structure or ground state is in some doubt; see the notes after the results.", "values": {"filled_shells": {"As 4s": {"electrons_per_atom": 1.0, "centre_eV": -7.15, "lower_mark_eV": -11.0, "upper_mark_eV": -0.4}, "As 4p": {"electrons_per_atom": 1.4, "centre_eV": -4.24, "lower_mark_eV": -7.2, "upper_mark_eV": -0.6}, "O 2p": {"electrons_per_atom": 4.9, "centre_eV": -2.66, "lower_mark_eV": -7.0, "upper_mark_eV": -0.4}}, "shares_within_0.3_eV_of_the_valence_band_top_percent": {"O 2p": 75, "As 4p": 12, "As 4s": 12, "the rest": 2}, "shares_within_0.3_eV_of_the_conduction_band_bottom_percent": {"As 4s": 31, "As 4p": 28, "O 2p": 25, "the rest": 16}, "shares_of_the_highest_filled_state_percent": {"O 2p": 63, "As 4s": 18, "As 4p": 17, "the rest": 2}, "shares_of_the_lowest_empty_state_percent": {"As 4s": 33, "As 4p": 27, "O 2p": 23, "the rest": 17}}, "structure": {"cell": {"a": 8.459, "b": 5.242, "c": 7.251}, "sites": [["As", "4c", 0.0722, 0.25, 0.173], ["As", "4c", 0.2665, 0.25, 0.8043], ["O", "4c", 0.2495, 0.25, 0.0555], ["O", "4c", 0.4069, 0.25, 0.4433], ["O", "8d", 0.0846, 0.5045, 0.321]], "relaxed_in": "r²SCAN+rVV10", "starting_structure": "a measured one from the Crystallography Open Database"}, "ground_state": {"method": "r²SCAN+rVV10", "program": "our DFT code", "energy_above_hull_meV_per_atom": 0, "magnetic_order": "none"}, "notes_on_the_results": {"notes": ["The remaining notes are on the crystal's structure and ground state.", "Only estimates put some other structures of this formula higher, so one may still be lower. They rest partly on a stored DFT result in ABINIT's r²SCAN, shifted by a fit to the scale of our DFT code's r²SCAN+rVV10, and partly on structures that a learned potential relaxed, and DFT didn't."]}, "run_times": {"this_property": ["Our DFT code, r²SCAN+rVV10 single point with density of states (24 atoms, 60 k-points, 616-point k-mesh for the density of states): 30 s on 16 vCPUs (AMD EPYC)."]}}